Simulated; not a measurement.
{"formula": "MgRuSn", "space_group": "Fdd2", "property": "Bader charges", "method": {"name": "r²SCAN, with Bader's analysis of the density", "program": "our DFT code", "known_error": "In our tests on over 100 crystals, our DFT code's and VASP's mean charges of an element differed by 0.01 e in the median, and by about 0.3 e at most, in perchlorates, where our DFT code's match a calculation with all the electrons."}, "notes": ["A Bader charge is not an oxidation state: in a salt it's usually smaller, and in an alloy it also counts how the atoms share the space.", "Our own script averages the atoms' charges, and gives any maximum of the density on a bond between two like atoms of a non-metal or metalloid to those atoms.", "Electrons between the atoms, as in an electride, count as an atom's unless the density has a maximum there.", "The values leave out spin–orbit coupling."], "caution": "The crystal's structure or ground state is in some doubt; see the notes after the results.", "structure": {"cell": {"a": 5.022, "b": 9.463, "c": 8.58}, "sites": [["Mg", "8a", 0, 0, 0], ["Ru", "8a", 0, 0, 0.3232], ["Sn", "8a", 0, 0, 0.655]], "relaxed_in": "r²SCAN", "starting_structure": "a calculated one from the Alexandria database"}, "values": {"mean_charges_e": {"Mg": 1.58, "Ru": -1.3, "Sn": -0.28}, "mean_basin_volumes_Å3": {"Mg": 5.3, "Ru": 23.6, "Sn": 22.0}}, "ground_state": {"method": "r²SCAN", "program": "our DFT code", "energy_above_hull_meV_per_atom": 41, "magnetic_order": "none"}, "notes_on_the_results": {"notes": ["The remaining notes are on the crystal's structure and ground state.", "The crystal lies 41 meV per atom above another structure of this formula, one from OQMD in space group P4/nmm.", "The ground state's bands, in r²SCAN, touch or overlap only slightly, and that functional can close a real gap."]}, "run_times": {"this_property": ["Our DFT code, r²SCAN single point with Bader charges (6 atoms, 864 k-points): 45 s on 4 vCPUs (Intel Xeon)."]}}